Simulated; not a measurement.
{"material": "amorphous Sb₂₀Te₆₆Se₁₄", "nominal_atomic_percent": {"Sb": 20.0, "Se": 14.0, "Te": 66.0}, "how_its_cells_were_made": "A learned potential (a NEP) cooled 6 melts of about 100 atoms (starting temperature 1200 K) at 0.7 to 2.1 K/ps, under 0.3 GPa, and another, PET-MAD, annealed them. VASP, in r²SCAN+rVV10 without spin, then relaxed each glass's atoms and volume at 0 K. The melts were cooled under a load, which was chosen to bring six trial glasses near their measured densities. So fast a quench leaves more disorder than a real glass has, and the composition may really crystallise or unmix.", "cell": "Number 5 of 6. One cell's values scatter about the glass's.", "atoms_in_the_cell": {"Sb": 20, "Se": 14, "Te": 66}, "structure": {"method": "A learned potential's quench, last relaxed in r²SCAN+rVV10 by our DFT code.", "cubic_cell_side_angstrom": 15.167, "positions_angstrom": {"Sb": [[0.51, 3.65, 5.27], [6.66, 14.04, 0.68], [14.96, 9.24, 1.28], [2.36, 7.34, 13.61], [3.22, 3.8, 8.56], [9.54, 2.21, 1.76], [7.4, 4.98, 3.26], [4.16, 10.8, 14.82], [15.04, 3.85, 11.75], [5.82, 8.22, 2.05], [7.04, 4.29, 7.2], [4.24, 3.88, 5.02], [10.91, 12.72, 10.53], [11.94, 1.0, 12.52], [7.53, 12.55, 9.02], [8.44, 1.2, 10.35], [14.61, 11.49, 12.51], [1.17, 13.54, 4.24], [9.59, 6.88, 0.27], [4.98, 8.26, 10.8]], "Se": [[14.52, 5.72, 4.1], [5.55, 11.63, 1.84], [2.31, 3.2, 3.41], [8.16, 4.26, 0.87], [4.06, 2.02, 6.83], [2.87, 11.94, 5.51], [0.81, 0.16, 6.13], [6.77, 10.01, 11.38], [5.1, 5.74, 2.13], [2.11, 5.27, 6.67], [8.27, 6.42, 6.25], [3.06, 8.58, 0.84], [6.19, 11.65, 6.83], [5.28, 5.53, 8.58]], "Te": [[2.31, 3.97, 14.93], [10.1, 13.31, 7.38], [2.01, 9.31, 4.23], [12.86, 6.96, 10.01], [10.27, 14.74, 4.08], [7.6, 13.93, 3.99], [10.94, 8.85, 12.08], [9.07, 3.84, 9.06], [1.72, 12.09, 0.49], [6.34, 2.92, 13.51], [12.38, 8.69, 2.34], [12.97, 6.09, 7.4], [5.21, 6.48, 13.06], [2.71, 3.22, 12.3], [11.75, 0.13, 9.83], [2.66, 0.05, 10.58], [12.2, 11.64, 6.79], [8.48, 13.47, 11.85], [7.79, 11.32, 4.86], [3.19, 9.26, 7.85], [11.02, 9.14, 6.69], [11.89, 3.03, 0.4], [2.8, 9.71, 12.08], [1.88, 6.09, 10.74], [7.93, 11.03, 0.69], [0.21, 0.87, 2.05], [11.98, 5.76, 1.48], [4.31, 8.16, 5.56], [6.21, 2.12, 3.62], [5.12, 13.56, 13.42], [5.77, 1.86, 11.02], [10.61, 9.57, 14.79], [11.9, 3.54, 11.21], [0.61, 8.64, 6.78], [0.14, 13.95, 10.62], [9.18, 9.36, 8.82], [13.69, 9.47, 4.7], [14.72, 1.07, 12.92], [8.19, 0.97, 14.24], [8.65, 7.66, 2.86], [10.75, 12.14, 2.41], [3.44, 13.73, 8.37], [4.96, 11.86, 10.11], [4.62, 0.84, 1.65], [0.25, 8.19, 9.86], [13.46, 12.38, 2.38], [7.22, 0.05, 8.08], [7.16, 8.68, 6.95], [9.36, 6.68, 11.11], [13.8, 14.39, 0.43], [13.45, 0.19, 5.8], [13.59, 11.01, 9.87], [1.16, 6.86, 2.69], [14.53, 8.53, 13.79], [10.15, 4.79, 13.0], [0.17, 2.52, 9.1], [2.7, 14.42, 14.45], [6.66, 8.69, 14.5], [10.44, 3.81, 4.16], [3.88, 13.89, 3.76], [9.9, 1.79, 5.98], [0.98, 12.06, 8.68], [12.12, 12.65, 13.2], [13.07, 3.35, 7.71], [14.9, 4.86, 14.89], [13.26, 1.88, 3.51]]}}, "density": {"method": "The volume that VASP's r²SCAN+rVV10 gave after the learned potential's quench.", "known_error": "It was about 4% under the measured density in 32 chalcogenide glasses and films.", "g_per_cm3": 5.69}, "thermal_conductivity": {"method": "Calculated by the harmonic theory of Allen and Feldman, in r²SCAN+rVV10 without spin, by our plane-wave PAW DFT code. That relaxed the cell's atoms again at its volume, to 0.003 eV/Å, and found its force constants by perturbation theory, at 300 eV and Γ. They were interpolated to 4×4×4 wavevectors. The long-ranged forces of the Born charges are left out in this cell, where the filled and empty levels at that k-point, which may be a defect's, lie within 0.5 eV, and the levels there are smeared by 0.05 eV. A mode's diffusivity sums its couplings to the others by the heat flux, and we gave that sum's delta function a Gaussian's standard deviation of 0.26 meV, which is four spacings of the lower half of the modes. The modes have Bose–Einstein statistics, and the structure is frozen at every temperature. Anharmonicity, the long free paths of sound waves, any electrons' heat and a film's interfaces are left out.", "known_error": "It usually reads low, and it failed its check on changes. For about 35 chalcogenide glasses and films at room temperature, it gave a median of about 0.75 of the measured value, and 0.6 to 1.15 for eight in ten. Most bulk selenides read about 0.7, as did Ge₂Sb₂Te₅, the best-measured film, while one laboratory's films and two Te-rich glasses mostly read high. It followed the changes among bulk Ge–Ga–Se glasses, but among like tellurides it did worse than assuming none. Other temperatures are unchecked, and many such glasses soften or crystallise below 600 K.", "cautions": ["Some of these results are doubtful; see the notes after them."], "at_300_k_w_per_m_k": 0.148, "along_x_y_and_z_at_300_k_w_per_m_k": [0.152, 0.159, 0.133], "by_temperature_w_per_m_k": {"100 K": 0.14, "150 K": 0.145, "200 K": 0.147, "250 K": 0.148, "300 K": 0.148, "400 K": 0.149, "500 K": 0.149, "600 K": 0.149}, "notes_on_the_results": {"cautions": ["In this cell, some interpolated modes away from Γ are imaginary, and are left out."]}}, "notes_on_the_results": {"remarks": ["2 of the 6 melts showed Bragg peaks at first, and ended amorphous only when cooled again, faster."]}, "run_times": ["r²SCAN+rVV10 relaxation, perturbation theory and Allen–Feldman sums in our DFT code (100 atoms): 3,588 s on 16 vCPUs (AMD EPYC)."]}